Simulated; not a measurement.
{"formula": "BaAcMnS4", "space_group": "Cmcm", "property": "Bader charges", "method": {"name": "r²SCAN, with Bader's analysis of the density", "program": "our DFT code", "known_error": "In our tests on over 100 crystals, our DFT code's and VASP's mean charges of an element differed by 0.01 e in the median, and by about 0.3 e at most, in perchlorates, where our DFT code's match a calculation with all the electrons."}, "notes": ["Sites are numbered by element in the order of the structure's list, and are given only where an element's atoms differ by 0.05 e or more.", "A Bader charge is not an oxidation state: in a salt it's usually smaller, and in an alloy it also counts how the atoms share the space.", "Our own script averages the atoms' charges, and gives any maximum of the density on a bond between two like atoms of a non-metal or metalloid to those atoms.", "Electrons between the atoms, as in an electride, count as an atom's unless the density has a maximum there.", "The values leave out spin–orbit coupling.", "The remaining notes are on the crystal's structure and ground state.", "Without a U, r²SCAN can turn an insulating sulfide or selenide with moments into a metal, as r²SCAN did GaV₄S₈ in our tests, though most such metals had no gap in HSE06 either.", "r²SCAN can give a metal moments that are too large, or that the real one lacks, and can choose the wrong order."], "structure": {"cell": {"a": 6.64, "b": 15.494, "c": 6.655}, "sites": [["Ba", "4c", 0, 0.1079, 0.25], ["Mn", "4c", 0, 0.7532, 0.25], ["Ac", "4c", 0, 0.384, 0.25], ["S", "4c", 0, 0.577, 0.25], ["S", "4c", 0, 0.9102, 0.25], ["S", "8d", 0.25, 0.25, 0]], "relaxed_in": "r²SCAN", "starting_structure": "a calculated one from the Alexandria database"}, "values": {"mean_charges_e": {"Ba": 1.49, "Mn": 1.33, "Ac": 2.12, "S": -1.23}, "charges_of_unlike_sites_e": {"S1": -1.35, "S2": -1.26, "S3": -1.17}, "mean_basin_volumes_Å3": {"Ba": 25.4, "Mn": 9.6, "Ac": 25.2, "S": 27.7}}, "ground_state": {"method": "r²SCAN", "program": "our DFT code", "energy_above_hull_meV_per_atom": 22, "magnetic_order": "ferromagnetic"}, "run_times": {"this_property": ["Our DFT code, r²SCAN single point with Bader charges (14 atoms, 288 k-points, spin-polarised): 61 s on 16 vCPUs (Intel Xeon)."]}}